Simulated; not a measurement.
{"formula": "KTaB2O6", "space_group": "Pmn2_1", "property": "electric field gradients and quadrupole couplings", "method": {"name": "r²SCAN", "program": "dft", "known_error": "In our tests on 74 crystals, 83 quadrupole couplings of various elements lay typically 10% from the measured ones, and within 25% four times in five, though small ones can be far off."}, "notes": ["The gradients are for atoms at rest. Vzz is the tensor's principal value of largest size. A coupling is the size of eQVzz/h, for the isotope's tabulated quadrupole moment Q (Stone, IAEA, INDC(NDS)-0833, 2021). A site's number counts its element's sites in the structure's order.", "Spin–orbit coupling is left out, which can move the gradients at and beside Ta. In our tests it moved some heavy elements' by next to nothing, and Bi's in Bi₂Se₃ by over half.", "The remaining notes are on the crystal's structure and ground state.", "In a wide-gap oxide of Ti, V, Nb, Ta, Mo or W, the gap in r²SCAN is typically 0 to 15% below the measured edge of absorption, by our tests."], "structure": {"cell": {"a": 7.429, "b": 3.91, "c": 9.285}, "sites": [["K", "2a", 0, 0.0279, 0], ["Ta", "2a", 0, 0.3125, 0.3923], ["B", "4b", 0.1661, 0.5156, 0.6808], ["O", "2a", 0, 0.5433, 0.7513], ["O", "2a", 0, 0.8414, 0.3929], ["O", "4b", 0.1833, 0.3617, 0.5509], ["O", "4b", 0.191, 0.3407, 0.2478]], "relaxed_in": "r²SCAN", "starting_structure": "a calculated one from the Materials Project"}, "values": {"sites": {"K": {"Vzz_1e21_V_per_m2": 1.21, "asymmetry": 0.26, "isotope": "39K", "quadrupole_coupling_size_MHz": 1.76, "highest_NQR_line_MHz": 0.889}, "Ta": {"Vzz_1e21_V_per_m2": -15.7, "asymmetry": 0.29, "isotope": "181Ta", "quadrupole_coupling_size_MHz": 1206, "highest_NQR_line_MHz": 256}, "B": {"Vzz_1e21_V_per_m2": 2.63, "asymmetry": 0.25, "Vzz_axis": "at 88° to its shortest bond (to O)", "isotope": "11B", "quadrupole_coupling_size_MHz": 2.58, "highest_NQR_line_MHz": 1.3}, "O1": {"Vzz_1e21_V_per_m2": 7.95, "asymmetry": 0.69, "isotope": "17O", "quadrupole_coupling_size_MHz": 4.92, "highest_NQR_line_MHz": 1.37}, "O2": {"Vzz_1e21_V_per_m2": -0.134, "asymmetry": 0.62, "isotope": "17O", "quadrupole_coupling_size_MHz": 0.083, "highest_NQR_line_MHz": 0.023}, "O3": {"Vzz_1e21_V_per_m2": 5.73, "asymmetry": 0.76, "isotope": "17O", "quadrupole_coupling_size_MHz": 3.55, "highest_NQR_line_MHz": 0.977}, "O4": {"Vzz_1e21_V_per_m2": 6.33, "asymmetry": 0.76, "isotope": "17O", "quadrupole_coupling_size_MHz": 3.92, "highest_NQR_line_MHz": 1.08}}}, "ground_state": {"method": "r²SCAN", "program": "dft", "energy_above_hull_meV_per_atom": 13, "magnetic_order": "none"}, "notes_on_the_results": {"notes": ["By Löwdin's projections, B's p orbital along the axis of Vzz holds 0.51 electrons, and the two across it 0.62 each on average. These counts move charge from anions to cations, so they compare only between sites with like neighbours, and to about 0.03 electron. In our tests an imbalance of under 0.2 electron followed the gradient poorly."]}, "run_times": {"this_property": ["r²SCAN single point with electric field gradients (20 atoms, 144 k-points): 28 s on 4 vCPUs (AMD EPYC).", "r²SCAN single point (20 atoms, 144 k-points): 36 s on 4 vCPUs (AMD EPYC).", "Together these used 4.3 vCPU-minutes."]}}